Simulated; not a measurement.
{"step": "H in the O vacancy → the vacancy + H on a nearby anion, in a cell of charge +1", "site": "a vacancy of O", "place": "1.1 Å into the β-Ga₂O₃ from interface 1, β-Ga₂O₃(-201) under amorphous Al₂O₃", "stack": "amorphous Al₂O₃ on β-Ga₂O₃(-201)", "series": ["the reactions of one O vacancy (at O145, a vacancy of O) in a stack of amorphous Al₂O₃ on β-Ga₂O₃(-201), by the reagent", "the step H in the O vacancy → the vacancy + H on a nearby anion, in a cell of charge +1, at the O vacancy of β-Ga₂O₃ in a stack of amorphous Al₂O₃ on β-Ga₂O₃(-201), by its depth at interface 1, β-Ga₂O₃(-201) under amorphous Al₂O₃"], "model": "The clean cell has 270 atoms and is 10.6 × 10.6 Å in the plane. It repeats 14 Å of β-Ga₂O₃ and 11 Å of amorphous Al₂O₃, with no vacuum. The periodic stack has 14 Å of β-Ga₂O₃(-201), at its own lattice, and 11 Å of amorphous Al₂O₃, with two abrupt interfaces and no hydrogen. The glass was melted and quenched between the crystal's faces, with springs to keep the crystal whole, on the learned potential NEP89, and then annealed on the learned potential PET-MAD, while a restraint kept the layers from polarising along the normal. This one was chosen from 8 that r²SCAN relaxed, by their energies, gaps, built-in fields and odd coordinations. r²SCAN aged it by keeping whichever of 350 local disturbances lowered it, and relaxed its atoms and its period. It keeps a mean in-plane tension of 4 GPa, the interfaces' own included. It is one model of many possible local structures. The Al₂O₃ has partly ordered, following the crystal, with its O in five planes, so it is no true glass, though its band edges are taken as the glass's.", "method": "Plane-wave PAW DFT in our DFT code, with waves that fade out about a cutoff of 510 eV and end at 561, the one k-point (¼, ¼, ¼) and 0.01 eV of Gaussian smearing. A model of springs sketched routes for this step, with its possible partners and the sides from which they meet. A learned potential followed those, and proposed 4 routes. The meta-GGA r²SCAN took a single point at each one's top, and relaxed the ends of the lowest 3, with all atoms free in a fixed lattice. It ran a climbing-image nudged elastic band of five inner images on 1 of them. The screened hybrid HSE06 then relaxed that route's ends and band again. The values in the double range-separated hybrid HISS are single points on HSE06's structures. A charge's periodic images are removed by this study's own solution of Komsa and Pasquarello's model for layered dielectrics. A band edge is the bulk's in the same functional, lined up by the potential in its layer. Every functional's start, top and end were solved with a search for lower electronic states. This is one step at one site of one model, and another mechanism can be lower. The energies have no vibrations, tunnelling or temperature.", "known_errors": "Against 10 measured activation energies of H₂'s reaction with dangling bonds and of the H's loss, with zero-point terms, HSE06 was 0.35 eV off on average (16% of their size). That missed our marks, but beat predicting no change between like cases. The others' mean misses were: HISS 0.36 eV (17%), r²SCAN 0.39 eV (18%). At the Si and Ge of a channel, its barriers counted from H₂ in the gas were on average 0.33 eV too low (21%), and its energies to free an H atom 0.48 eV too high (18%). Some of the measured barriers count from H₂ dissolved in the oxide, which could move that first error by 0.1 eV (6%) either way. Those are all in Si, SiGe, SiC or SiO₂, and no other material's, passivant's or step's energy was checked. In 162 cases drawn at random, a wider search from another seed found a top over 0.1 eV lower in r²SCAN for 11, by up to 1.05 eV (65% of its barrier). In 124 cases, VASP's r²SCAN barrier on the same structures differed by 0.01 eV on average (0.9%).", "notes": ["In r²SCAN another route's end, with the products placed otherwise, lies 0.13 eV under this one's, so the barrier from there is that much higher."], "conventions": "The reaction energy is the end's less the start's. Each is this route's own local minimum, with the reactants or the products side by side, and their lowest form can lie well under it. Atoms keep their numbers in the clean stack, but for added ones and the site's own H, which follow those, and z runs across the layers. Each near atom is given in one periodic image, so a bond may cross the cell's edge. An IAO charge is an atom's charge in our DFT code's intrinsic atomic orbitals. This thin cell's gap is wider than the bulk's, so it can hold a carrier on atoms that it would leave in a thick layer.", "bonds_in_HSE06": {"broken": ["Ga56–H271", "Ga57–H271"], "formed": ["Ga56–Ga57", "O255–H271"]}, "barrier_eV": {"HSE06": 1.53, "HISS": 1.76, "r²SCAN": 1.52}, "reverse_barrier_eV": {"HSE06": 0.4, "HISS": 0.44, "r²SCAN": 0.32}, "reaction_energy_eV": {"HSE06": 1.13, "HISS": 1.33, "r²SCAN": 1.21}, "agreement_of_the_functionals": {"spread_of_the_barrier": "0.24 eV, or 16% of HSE06's barrier", "all_give_the_reaction_energy_one_sign": true}, "paths": {"HSE06": {"distance_along_it_angstrom": [0.0, 0.33, 0.67, 1.01, 1.39, 1.72, 2.11], "uncorrected_energy_eV": [0.0, 0.07, 0.37, 0.96, 1.52, 1.21, 1.12], "lengths_angstrom": {"Ga47–H271": [2.36, 2.34, 2.36, 2.4, 2.48, 2.56, 2.55], "Ga56–Ga57": [3.05, 3.01, 2.93, 2.85, 2.75, 2.66, 2.61], "Ga56–H271": [1.74, 1.74, 1.78, 1.88, 2.05, 2.26, 2.41], "Ga57–H271": [1.75, 1.75, 1.79, 1.88, 2.06, 2.27, 2.44], "O255–H271": [2.78, 2.52, 2.18, 1.8, 1.33, 1.02, 1.0]}}, "r²SCAN": {"distance_along_it_angstrom": [0.0, 0.34, 0.67, 1.05, 1.39, 1.72, 2.07], "uncorrected_energy_eV": [0.0, 0.08, 0.38, 1.07, 1.52, 1.27, 1.2], "lengths_angstrom": {"Ga47–H271": [2.35, 2.34, 2.35, 2.4, 2.47, 2.55, 2.55], "Ga56–Ga57": [3.04, 3.0, 2.92, 2.82, 2.73, 2.64, 2.6], "Ga56–H271": [1.73, 1.74, 1.78, 1.89, 2.06, 2.26, 2.39], "Ga57–H271": [1.74, 1.75, 1.79, 1.9, 2.06, 2.27, 2.42], "O255–H271": [2.78, 2.52, 2.18, 1.75, 1.33, 1.04, 1.0]}}}, "hydrogen's_vibrations_in_r²SCAN": {"moving_atoms_with_all_others_held": ["H271"], "harmonic_modes_per_cm": {"start": [777, 1088, 1459], "top": ["1168i", 1121, 1174], "end": [991, 1085, 2859]}, "zero_point_energy_to_add_eV": {"barrier": {"H": -0.064, "D": -0.045}, "reverse_barrier": {"H": -0.164, "D": -0.116}, "reaction_energy": {"H": 0.1, "D": 0.071}}}, "rates": {"about": "Estimates as (kT/h) exp(−barrier/kT), with any zero-point term above, and with no entropy or tunnelling. They are for atoms that already lie as at that end, so the supply of a reactant isn't in them. A barrier under 0.15 eV has none, nor has a path with no top between its ends, or an end that is held or that lies over a dip. The isotope ratio is from the harmonic partition functions of the modes above. An error of 0.1 eV is a factor of 18 at 125 °C, and of 6 at 400 °C.", "forward at 125 °C": {"log10_per_second": {"HSE06": -5.6, "HISS": -8.5, "r²SCAN": -5.5}, "spread_in_decades": 3.0, "rate_over_that_with_D_for_every_moving_H": 1.8}, "forward at 400 °C": {"log10_per_second": {"HSE06": 2.2, "HISS": 0.4, "r²SCAN": 2.2}, "spread_in_decades": 1.8, "rate_over_that_with_D_for_every_moving_H": 1.6}, "reverse at 125 °C": {"log10_per_second": {"HSE06": 9.9, "HISS": 9.4, "r²SCAN": 10.9}, "spread_in_decades": 1.5, "rate_over_that_with_D_for_every_moving_H": 4.1}, "reverse at 400 °C": {"log10_per_second": {"HSE06": 11.4, "HISS": 11.1, "r²SCAN": 12.0}, "spread_in_decades": 0.9, "rate_over_that_with_D_for_every_moving_H": 2.4}}, "electrons_in_HSE06": {"gap of β-Ga₂O₃, eV": 4.19, "start": {"iao_charges": {"H271": -0.16, "Ga56": 1.06, "Ga57": 1.07, "Ga47": 1.11, "O255": -0.89}, "localised orbitals over the valence edge of β-Ga₂O₃": [{"eV": 5.39, "spin": "both", "filling": 0.0, "largest_shares": {"H271": 0.07, "Ga57": 0.07, "Ga56": 0.06, "O144": 0.02}}]}, "top": {"iao_charges": {"H271": 0.19, "Ga56": 0.87, "Ga57": 0.88, "Ga47": 1.07, "O255": -0.79}, "localised orbitals over the valence edge of β-Ga₂O₃": [{"eV": 0.33, "spin": "both", "filling": 1.0, "largest_shares": {"H271": 0.19, "O255": 0.13, "Ga56": 0.1, "Ga57": 0.1}}, {"eV": 5.59, "spin": "both", "filling": 0.0, "largest_shares": {"Ga47": 0.12, "H271": 0.12, "Ga56": 0.1, "Ga57": 0.1}}]}, "end": {"iao_charges": {"H271": 0.36, "Ga56": 0.77, "Ga57": 0.79, "Ga47": 1.05, "O255": -0.7}, "localised orbitals over the valence edge of β-Ga₂O₃": [{"eV": 0.74, "spin": "both", "filling": 1.0, "largest_shares": {"Ga56": 0.18, "Ga57": 0.18, "H271": 0.1, "O233": 0.07}}, {"eV": 5.63, "spin": "both", "filling": 0.0, "largest_shares": {"Ga47": 0.12, "Ga56": 0.07, "Ga57": 0.07, "H271": 0.06}}]}}, "ends_in_HSE06": {"start": [{"atom": "H271", "bonds_angstrom": {"Ga56": 1.735, "Ga57": 1.746}, "bond_angles_degrees": [122.1]}, {"atom": "Ga56", "bonds_angstrom": {"H271": 1.735, "O137": 1.793, "O233": 1.814, "O144": 1.819}, "bond_angles_degrees": [99.4, 104.7, 105.1, 109.1, 117.1, 121.9]}, {"atom": "Ga57", "bonds_angstrom": {"H271": 1.746, "O136": 1.791, "O266": 1.817, "O150": 1.829}, "bond_angles_degrees": [102.2, 102.7, 106.2, 107.8, 113.1, 124.7]}, {"atom": "Ga47", "bonds_angstrom": {"O112": 1.886, "O103": 1.895, "O105": 1.905, "O129": 2.02, "O121": 2.064}}, {"atom": "O255", "bonds_angstrom": {"Al171": 1.784, "Al153": 1.79, "Al152": 1.858}, "bond_angles_degrees": [118.3, 119.3, 120.3]}], "end": [{"atom": "H271", "bonds_angstrom": {"O255": 0.996}}, {"atom": "Ga56", "bonds_angstrom": {"O137": 1.842, "O144": 1.874, "O233": 1.897, "Ga57": 2.611}, "bond_angles_degrees": [93.1, 96.8, 98.2, 102.0, 114.0, 151.8]}, {"atom": "Ga57", "bonds_angstrom": {"O136": 1.837, "O150": 1.881, "O266": 1.901, "Ga56": 2.611}, "bond_angles_degrees": [95.5, 96.0, 99.8, 101.6, 116.5, 148.3]}, {"atom": "Ga47", "bonds_angstrom": {"O103": 1.884, "O105": 1.892, "O112": 1.895, "O129": 2.056, "O121": 2.126}}, {"atom": "O255", "bonds_angstrom": {"H271": 0.996, "Al171": 1.9, "Al153": 1.923, "Al152": 2.02}, "bond_angles_degrees": [96.3, 99.0, 99.1, 117.0, 117.1, 119.9]}]}, "near_atoms_in_HSE06_angstrom": {"start": {"H271": [0.6, -0.65, -0.83], "O255": [-0.74, 0.78, 1.13], "Ga56": [2.18, -0.07, -0.41], "Ga57": [0.02, -2.21, -0.33], "Al152": [0.22, -0.24, 2.35], "O233": [1.99, 0.03, 1.39], "Ga47": [-0.7, 0.72, -2.24], "O266": [-0.12, -2.01, 1.47], "Al171": [-2.4, 0.28, 0.73], "Al153": [-0.18, 2.44, 0.75], "O129": [-2.29, 0.27, -1.09], "O121": [-0.17, 2.33, -1.07], "O150": [-1.67, -2.58, -0.93], "O144": [2.62, 1.61, -0.93], "O103": [0.98, 1.1, -3.04], "O105": [-1.12, -0.94, -3.07], "O211": [0.88, 1.37, 3.22], "O217": [-1.45, -0.78, 3.24], "O136": [1.15, -3.34, -1.14], "O137": [3.31, -1.24, -1.18], "Ga46": [1.59, 2.72, -2.11], "Ga48": [-2.74, -1.52, -2.14], "O201": [-1.4, 3.58, 1.41], "O224": [-3.53, 1.38, 1.56], "O99": [1.64, -1.7, -3.32], "O112": [-1.82, 1.89, -3.2], "Ga53": [-1.4, 3.65, -2.1], "Ga54": [-3.58, 1.51, -2.15], "Ga58": [-2.23, -4.23, -0.32]}, "top, those over 0.1 Å from the start": {"H271": [0.0, 0.0, 0.0], "O255": [-0.64, 0.67, 0.96], "Ga56": [2.0, -0.09, -0.45], "Ga57": [0.04, -2.03, -0.38], "O211": [0.81, 1.4, 3.13]}, "end, those over 0.1 Å from the start": {"H271": [-0.3, 0.35, 0.22], "O255": [-0.73, 0.78, 1.01], "Ga56": [1.95, -0.14, -0.49], "Ga57": [0.09, -1.97, -0.42], "Al171": [-2.53, 0.28, 0.68], "Al153": [-0.16, 2.59, 0.72], "O211": [0.81, 1.4, 3.14]}}, "run_times": ["r²SCAN relaxation in our DFT code (270 atoms): 60 s on 16 vCPUs (AMD EPYC).", "r²SCAN single point with a search for lower states in our DFT code, 4 runs (270 atoms): 108 to 321 s each on 16 vCPUs (AMD EPYC, Intel Xeon).", "sketches of the reaction's routes from a model of springs: 5 s on 2 vCPUs (AMD EPYC).", "searches for saddles and their ends with a learned potential, and not DFT (270 atoms): 48 s on one shared H100.", "r²SCAN single point in our DFT code, 4 runs (270 atoms): 35 to 80 s each on 16 vCPUs (AMD EPYC, Intel Xeon).", "r²SCAN relaxation of a reaction's end in our DFT code, 6 runs (270 atoms): 54 to 144 s each on 16 vCPUs (AMD EPYC, Intel Xeon).", "r²SCAN elastic band in our DFT code (270 atoms): 1,179 s on 16 vCPUs (Intel Xeon).", "HSE06 relaxation in our DFT code (270 atoms): 278 s on 16 vCPUs (AMD EPYC).", "HSE06 single point with a search for lower states in our DFT code (270 atoms): 558 s on 32 vCPUs (AMD EPYC).", "HSE06 relaxation of a reaction's end in our DFT code, 2 runs (270 atoms): 11 to 12 s each on one H200.", "HSE06 elastic band in our DFT code (270 atoms): 1,961 s on 32 vCPUs (Intel Xeon).", "HSE06 single point with a search for lower states in our DFT code, 3 runs (270 atoms): 33 to 38 s each on one H200.", "HISS single point with a search for lower states in our DFT code, 3 runs (270 atoms): 49 to 50 s each on one H200.", "HISS single point with a search for lower states in our DFT code (270 atoms): 734 s on 32 vCPUs (AMD EPYC).", "r²SCAN displacements of hydrogen in our DFT code, 3 runs (270 atoms): 138 to 267 s each on 16 vCPUs (AMD EPYC, Intel Xeon)."]}